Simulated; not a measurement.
{"material": "amorphous Si₄₉Al₄₃Ta₈ oxynitride with 30% N", "family": "silicate, aluminate and oxynitride glasses", "design": {"Al": 43, "Mg": 0, "Sr": 0, "La": 0, "Y": 0, "Sc": 0, "Ta": 8, "Ti": 0, "nitrogen": 30}, "nominal_atomic_percent": {"Si": 18.94, "Al": 16.62, "Ta": 3.09, "O": 42.94, "N": 18.4}, "method": "A learned potential (a NEP fitted to r²SCAN) cooled 16 melts of about 400 atoms from 3772 K at 7 K/ps in LAMMPS. Anions were kept from pairing in the melts, and any percentage of N in the name is of the anions. The densities and neighbours are the potential's, at 300 K, over the 16 that stayed amorphous. The mean coordination counts the anions around a cation, which lie within 2.4 Å of Al, 2.1 Å of Si and 2.6 Å of Ta, or 0.1 Å more for nitrogen. The neighbours are counted in the same way. The rest are means over small cells, which the potential quenched faster. r²SCAN in the DFT code relaxed the atoms without spin, in a cell whose volume the potential had set, and HSE06 was run on the result. A gap lies between a cell's highest filled and lowest empty levels at Γ, so tail and defect states count. The formation energy is from the elements' crystals and O₂ and N₂ molecules, with no correction. The quench is many orders of magnitude faster than any real melt's, and the glass has no hydrogen or pores, so a deposited film may be denser or lighter. This composition may crystallise, unmix or lose nitrogen when it is really melted.", "check_against_measurements": {"summary": "This method's density was compared with 56 measurements on bulk silicate, aluminate and oxynitride glasses, of which 23 were new after the potential's last refit. It was 4% low on average and 11% low at worst, in the only glass with Ta, and a change between two glasses was off by 3.7% (root mean square). Only one glass had Ti, and every one with nitrogen also had Mg, Sr, Sc, Y or La. The number density is the same quantity over the known mean mass, so it has the same errors. No deposited film was compared, and nor was any gap, formation energy or coordination number.", "properties": {"density": {"bar": "met", "least_change_taken_as_resolved": "8%"}, "number density": {"bar": "met", "least_change_taken_as_resolved": "8%"}}}, "density_g_per_cm3": {"mean": 3.288, "standard_error": 0.009}, "atoms_per_nm3": {"mean": 79.692, "standard_error": 0.174}, "mean_coordination": {"mean": 4.204, "standard_error": 0.008}, "formation_energy_ev_per_atom": {"mean": -2.361, "standard_error": 0.013}, "r2scan_gap_ev": {"mean": 3.125, "standard_error": 0.221}, "hse06_gap_ev": {"mean": 4.073, "standard_error": 0.213}, "each_glass_density_g_per_cm3": [3.247, 3.243, 3.322, 3.232, 3.26, 3.303, 3.24, 3.297, 3.346, 3.273, 3.321, 3.307, 3.295, 3.313, 3.315, 3.302], "neighbours": {"Al": {"O": {"number": 3.056, "distance_angstrom": 1.826}, "N": {"number": 1.2, "distance_angstrom": 1.891}}, "Si": {"O": {"number": 2.367, "distance_angstrom": 1.648}, "N": {"number": 1.639, "distance_angstrom": 1.728}}, "Ta": {"O": {"number": 3.035, "distance_angstrom": 2.026}, "N": {"number": 2.091, "distance_angstrom": 2.005}}}, "small_cells": {"asked": 6, "relaxed": 6, "with_hse06": 6, "whose_relaxation_ended_early": 0, "with_crystalline_order": 0}, "run_times": ["a learned potential's quench at 7 K/ps in LAMMPS, 4 melts to a run, 4 runs (398 to 401 atoms): 4,377 to 4,471 s each on 4 vCPUs (AMD EPYC).", "a learned potential's quench of 6 small cells in LAMMPS (80 atoms): 248 s on 4 vCPUs (AMD EPYC).", "r²SCAN relaxation, 6 runs (78 to 83 atoms): 32 to 71 s each on 16 vCPUs (AMD EPYC, Intel Xeon).", "r²SCAN single point, 6 runs (78 to 83 atoms): 8 to 21 s each on 16 vCPUs (Intel Xeon).", "HSE06 single point, 6 runs (78 to 83 atoms): 16 to 36 s each on 16 vCPUs (AMD EPYC, Intel Xeon)."]}